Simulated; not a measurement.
{"formula": "Ag5AsSe4", "space_group": "P1", "property": "surface energy and band edges", "of": {"face": "(1 0 0)", "terminations": ["Ag, with Se at 0.30 Å and Se at 0.72 Å beneath it as cut", "Ag, with Se at 0.09 Å beneath it as cut"]}, "method": {"name": "r²SCAN+rVV10 on a slab", "program": "dft"}, "notes": ["The cut breaks 11.6 Ag–Se (2.54 to 3.04 Å) bonds per nm², besides 3.9 Ag–Ag (3.03 to 3.06 Å) contacts, for the two new faces together.", "The slab's two sides differ, so its energy and stress are their means, and any pair of numbers is in the order of the terminations.", "The slab is bare and stoichiometric. A learned potential (PET-OMat) chose its cut.", "The remaining notes are on the crystal's structure and ground state.", "r²SCAN+rVV10 puts Cu's and Ag's filled d levels too high, so such a compound's gap is typically 0.6 to 1.1 eV too narrow, and can close."], "caution": "Some of these results are doubtful; see the notes after them.", "structure": {"cell": {"a": 4.361, "b": 6.647, "c": 7.8, "alpha": 94.12, "beta": 91.54, "gamma": 80.26}, "sites": [["Ag", "1a", 0, 0, 0], ["Ag", "1a", -0.3231, 0.2963, 0.6479], ["Ag", "1a", 0.2505, 0.983, 0.6653], ["Ag", "1a", 1.1072, 0.5625, 0.8159], ["Ag", "1a", 0.4352, -0.0041, 0.2994], ["As", "1a", 0.1121, 0.5599, 0.3138], ["Se", "1a", -0.0777, 0.2426, 0.3501], ["Se", "1a", 0.4154, 0.2237, 0.9179], ["Se", "1a", 0.8449, 0.7511, 0.5593], ["Se", "1a", 0.7465, 0.7, 0.0988]], "relaxed_in": "r²SCAN+rVV10", "starting_structure": "a calculated one from the Alexandria database", "slab": {"atoms": 50, "thickness_A": 21.5, "surface_cell": {"a": 6.65, "b": 7.8, "gamma": 94.1}}}, "values": {"mean_surface_energy_J_per_m2": null, "ionisation_energy_eV": null, "electron_affinity_eV": null}, "ground_state": {"method": "r²SCAN+rVV10", "program": "dft", "energy_above_hull_meV_per_atom": 28, "magnetic_order": "none"}, "notes_on_the_results": {"notes": ["As cut, the slab has an electric field inside, from a polar cut or from charge that passes between its sides, and it wasn't relaxed. Another termination of this face needn't have one. Such a field tilts a slab's levels, and makes its energy depend on its thickness. So its figures are unreliable, and none is given as a value.", "The remaining notes are on the crystal's structure and ground state.", "The crystal's relaxation moved far from the starting structure."], "on_the_method": {"known_error": "None applies, since it gives no value."}}, "run_times": {"this_property": ["The learned potential PET-OMat, first guess at the structure, which DFT may not use (10 atoms): 12 s on 4 vCPUs (AMD EPYC).", "The learned potential PET-OMat, screening and relaxations of candidate slabs, 5 runs (at most 128 atoms): from 97 s (1 face) to 4.8 min (14 faces) on 16 vCPUs, summing to 12 min.", "r²SCAN+rVV10 single point, 35 runs: from 15 s (20 atoms, 36 k-points) to 23 min (100 atoms, 35 k-points, cell with vacuum) on 16 vCPUs, summing to 2.1 h.", "r²SCAN+rVV10 single point, 4 runs (10 atoms): from 27 s (72 k-points) to 34 s (60 k-points) on 4 vCPUs (Intel Xeon), summing to 2.0 min.", "r²SCAN+rVV10 relaxation in a fixed cell, 5 runs (cell with vacuum): from 52 s (30 atoms, 8 k-points, 8 steps) to 7.7 min (60 atoms, 9 k-points, 12 steps) on 16 vCPUs, summing to 15 min.", "r²SCAN+rVV10 single point with band energies, 2 runs (cell with vacuum): 3.0 min (40 atoms, 21 k-points, bands at 26 k-points) and 12 min (60 atoms, 49 k-points, bands at 20 k-points) on 16 vCPUs (Intel Xeon).", "r²SCAN+rVV10 single point with band energies, 2 runs (10 atoms, bands at 1 k-point): 23 s (40 k-points) and 34 s (72 k-points) on 4 vCPUs (Intel Xeon).", "HSE06 single point with band energies (10 atoms, 72 k-points, bands at 4 k-points): 1.7 min on 16 vCPUs (Intel Xeon).", "HSE06 single point (30 atoms, 8 k-points, cell with vacuum): 3.6 min on 16 vCPUs (Intel Xeon).", "Together these used 47 vCPU-hours.", "These runs were for 9 cuts of its faces together."]}}